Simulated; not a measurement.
{"formula": "BaMnCl5", "space_group": "Cc", "property": "orbital make-up of the electronic states", "method": {"name": "r²SCAN+U+rVV10 (U = 1.7 eV on Mn), with Löwdin's projections of the states", "program": "our DFT code", "known_error": "In our tests on eleven compounds of Cr to Ni, VASP's U, which acts on other orbitals than our DFT code's, gave the d states 1 to 9 points more of the valence edge, in one made the lowest empty state another band's, and moved the d states' centre up by up to 0.4 eV and the anion's p down by up to 0.6 in the five where those were compared, while another choice of orbitals often changes a share by 10 to 60% of itself."}, "notes": ["Our DFT code projects the states on free atoms' orbitals, made orthogonal by Löwdin's method, and our own script averages over energy, so counts and shares are approximate.", "A shell's centre is the mean energy of the middle 80% of its filled states, over all its element's atoms, and its marks are the means around their 10% and 90% points. Its count includes its share of the bonds, so a formally empty shell has one too.", "Energies are from the valence-band top, and states are counted down to −12 eV, or −17 for Ba 5p and Cl 3p. A shell may have gaps between its marks, so its centre is a mean and needn't be a level. Weight in a distant band can pull a mark far out, and the centre too.", "The U lowers the filled states of the shell that it acts on and raises the empty ones, so these figures depend on its size.", "The shares of the highest filled and the lowest empty state are means over any states that are degenerate with them. Those within 0.3 eV can differ, since a flatter band nearby can outweigh that state.", "The rest of the states lies in shells that aren't named, such as most elements' outer s, or in no orbital, as between the atoms. Most metals' empty p shells aren't projected on, so their neighbours' counts and shares take in part of that weight.", "The empty d shell of Ba is projected on for the shares, and not for the counts.", "The d shell of Ba is wide enough to take in part of the neighbours' states, so its weight in the filled states can be too high.", "These states are calculated without spin–orbit coupling, which would split Ba 5p.", "The remaining notes are on the crystal's structure and ground state.", "In our tests on five chlorides and bromides, the gap in r²SCAN with a U was up to 1.5 eV too narrow.", "r²SCAN+U+rVV10 can choose the wrong magnetic order, or give one to a crystal that really has none."], "caution": "The crystal's structure or ground state is in some doubt; see the notes after the results.", "values": {"filled_shells": {"Ba 5p": {"electrons_per_atom": 6.0, "centre_eV": -11.24, "lower_mark_eV": -11.4, "upper_mark_eV": -11.1}, "Mn 3d": {"electrons_per_atom": 5.1, "centre_eV": -3.45, "lower_mark_eV": -4.5, "upper_mark_eV": -1.1}, "Cl 3p": {"electrons_per_atom": 5.6, "centre_eV": -1.79, "lower_mark_eV": -3.6, "upper_mark_eV": -0.5}}, "shares_within_0.3_eV_of_the_valence_band_top_percent": {"Cl 3p": 90, "Mn 3d": 8, "the rest": 1}, "shares_within_0.3_eV_of_the_conduction_band_bottom_percent": {"Cl 3p": 58, "Mn 3d": 38, "Ba 5d": 1, "the rest": 3}, "shares_of_the_highest_filled_state_percent": {"Cl 3p": 92, "Mn 3d": 7, "the rest": 1}, "shares_of_the_lowest_empty_state_percent": {"Cl 3p": 56, "Mn 3d": 39, "Ba 5d": 1, "the rest": 3}}, "structure": {"cell": {"a": 10.875, "b": 6.453, "c": 11.077, "beta": 116.77}, "sites": [["Ba", "4a", 0, 0.0254, 0], ["Mn", "4a", -0.0003, 0.4972, 0.26], ["Cl", "4a", 0.1262, 0.1993, 0.2988], ["Cl", "4a", 0.1947, 0.3108, 0.8612], ["Cl", "4a", 0.307, 0.1901, 0.6344], ["Cl", "4a", 0.3757, 0.2993, 0.1996], ["Cl", "4a", 0.4961, 0.0305, 0.9902]], "relaxed_in": "r²SCAN+U+rVV10 (U = 1.7 eV on Mn)", "starting_structure": "a calculated one from the Alexandria database"}, "ground_state": {"method": "r²SCAN+U+rVV10", "program": "our DFT code", "energy_above_hull_meV_per_atom": 12, "magnetic_order": "antiferromagnetic"}, "notes_on_the_results": {"notes": ["The highest energy at which Ba 5p holds most of the states is −11.04 eV, and the next band begins 6.40 eV above that.", "The remaining notes are on the crystal's structure and ground state.", "The electrons with a U may settle in several states, and this is the lowest that a search found in this cell."]}, "run_times": {"this_property": ["Our DFT code, r²SCAN+U+rVV10 single point with density of states, 2 runs (28 atoms, 36 k-points, 324-point k-mesh for the density of states, spin-polarised): 6.7 to 10 min each on 16 vCPUs (Intel Xeon).", "Of these, the runs added for the analysis of the shells (methods run: r²SCAN+U+rVV10) used 1.8 vCPU-hours.", "Of these, the runs added for the analysis of the band edges (methods run: r²SCAN+U+rVV10) used 2.8 vCPU-hours.", "A calculation may also rest on runs that weren't added for it."]}}